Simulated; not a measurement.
{"series": "Core levels of the products of the adsorption of the compounds MMe3 on Si(111), with one Cl on each top Si atom", "what_changes": "the central atom M", "about": "These values are gathered from the members' own records, and the series may have further members that aren't given here. A pair of members is compared in the methods that have both. The methods disagree on it if two put it in opposite orders, each by more than any stated margin, and it's otherwise too close to tell if one is within that margin. Signs are counted likewise. A percentage is null where the mean size is within the margin. Agreement between methods doesn't show that they're right.", "quantities": [{"quantity": "shift of the named atom's line from the free molecule's, in eV", "methods_and_checks": ["Plane-wave PAW DFT in VASP 6.6.1, as the difference of total energies with and without a core hole, corrected on a surface for the hole's periodic images. Each functional takes the same structure, which r²SCAN+rVV10 in our DFT code relaxed, mostly from a learned potential's proposal. Each element's binding energies are tied to one measured line, so the functionals' agreement on their size shows little, and it's their changes between members that test them. The runs have a frozen core, and on our test molecules r²SCAN's 2p shifts of Al, Si, P and S were on average 6 to 7% larger than all-electron PySCF's, by up to 0.6 eV, and some metals' were off by as large a share or more. A small shift whose initial- and final-state parts nearly cancel can be off by a larger one. A member with unlike atoms of an element gives the sort that its note names. Unless the quantity names an element, that atom can be of another element from one member to the next, as the one that binds comes first. Outside metals each face has its own zero, its vacuum level, so a change of binding energy between faces includes that of their potentials, and spectra wouldn't show it as it stands. Members can differ in their site and coverage, and their own records have the known errors."], "members": [{"member": "AlMe3", "note": "2p3/2 of Al in C2H6Al, bonded to 2 C, and to Cl of the surface; counted from free AlMe3's Al bonded to 3 C; its sort is unchecked against measurements", "r²SCAN": -0.07, "HSE06": -0.03, "PBEsol": -0.19}, {"member": "InMe3", "note": "3d5/2 of In in C2H6In, bonded to 2 C, and to Cl of the surface; counted from free InMe3's In bonded to 3 C; its sort is unchecked against measurements", "r²SCAN": -0.29, "HSE06": -0.26, "PBEsol": -0.38}], "agreement": {"margin": 0.1, "all methods": {"on_each_member's_sign": {"agree": 1, "disagree": 0, "too_close_to_tell": 1}, "on_each_pair's_order": {"agree": 1, "disagree": 0}}, "HSE06 against r²SCAN": {"on_each_member's_sign": {"agree": 1, "disagree": 0, "too_close_to_tell": 1}, "on_each_pair's_order": {"agree": 1, "disagree": 0}, "mean_difference": 0.035, "mean_absolute_difference_as_percent_of_the_mean_size": 19.4, "mean_absolute_difference_in_changes_between_members_as_percent_of_their_mean_size": 4.5}, "PBEsol against r²SCAN": {"on_each_member's_sign": {"agree": 1, "disagree": 0, "too_close_to_tell": 1}, "on_each_pair's_order": {"agree": 1, "disagree": 0}, "mean_difference": -0.105, "mean_absolute_difference_as_percent_of_the_mean_size": 58.3, "mean_absolute_difference_in_changes_between_members_as_percent_of_their_mean_size": 13.6}}}, {"quantity": "C 1s binding energy from the clean face's vacuum level, in eV", "methods_and_checks": ["Plane-wave PAW DFT in VASP 6.6.1, as the difference of total energies with and without a core hole, corrected on a surface for the hole's periodic images. Each functional takes the same structure, which r²SCAN+rVV10 in our DFT code relaxed, mostly from a learned potential's proposal. Each element's binding energies are tied to one measured line, so the functionals' agreement on their size shows little, and it's their changes between members that test them. The runs have a frozen core, and on our test molecules r²SCAN's 2p shifts of Al, Si, P and S were on average 6 to 7% larger than all-electron PySCF's, by up to 0.6 eV, and some metals' were off by as large a share or more. A small shift whose initial- and final-state parts nearly cancel can be off by a larger one. A member with unlike atoms of an element gives the sort that its note names. Unless the quantity names an element, that atom can be of another element from one member to the next, as the one that binds comes first. Outside metals each face has its own zero, its vacuum level, so a change of binding energy between faces includes that of their potentials, and spectra wouldn't show it as it stands. Members can differ in their site and coverage, and their own records have the known errors."], "members": [{"member": "AlMe3", "note": "1s of C in CH3, bonded to 3 H, and to Si of the surface; its sort is unchecked against measurements", "r²SCAN": 289.22, "HSE06": 289.27, "PBEsol": 289.16}, {"member": "InMe3", "note": "1s of C in CH3, bonded to 3 H, and to Si of the surface; its sort is unchecked against measurements", "r²SCAN": 288.82, "HSE06": 288.87, "PBEsol": 288.8}], "agreement": {"margin": 0.1, "all methods": {"on_each_member's_sign": {"agree": 2, "disagree": 0}, "on_each_pair's_order": {"agree": 1, "disagree": 0}}, "HSE06 against r²SCAN": {"on_each_member's_sign": {"agree": 2, "disagree": 0}, "on_each_pair's_order": {"agree": 1, "disagree": 0}, "mean_difference": 0.05, "mean_absolute_difference_as_percent_of_the_mean_size": 0.0, "mean_absolute_difference_in_changes_between_members_as_percent_of_their_mean_size": 0.0}, "PBEsol against r²SCAN": {"on_each_member's_sign": {"agree": 2, "disagree": 0}, "on_each_pair's_order": {"agree": 1, "disagree": 0}, "mean_difference": -0.04, "mean_absolute_difference_as_percent_of_the_mean_size": 0.0, "mean_absolute_difference_in_changes_between_members_as_percent_of_their_mean_size": 10.0}}}, {"quantity": "shift from the substrate's own line, of a surface atom that the species has changed, in eV", "methods_and_checks": ["Plane-wave PAW DFT in VASP 6.6.1, as the difference of total energies with and without a core hole, corrected on a surface for the hole's periodic images. Each functional takes the same structure, which r²SCAN+rVV10 in our DFT code relaxed, mostly from a learned potential's proposal. Each element's binding energies are tied to one measured line, so the functionals' agreement on their size shows little, and it's their changes between members that test them. The runs have a frozen core, and on our test molecules r²SCAN's 2p shifts of Al, Si, P and S were on average 6 to 7% larger than all-electron PySCF's, by up to 0.6 eV, and some metals' were off by as large a share or more. A small shift whose initial- and final-state parts nearly cancel can be off by a larger one. A member with unlike atoms of an element gives the sort that its note names. Unless the quantity names an element, that atom can be of another element from one member to the next, as the one that binds comes first. Outside metals each face has its own zero, its vacuum level, so a change of binding energy between faces includes that of their potentials, and spectra wouldn't show it as it stands. Members can differ in their site and coverage, and their own records have the known errors."], "members": [{"member": "AlMe3", "note": "2p3/2 of surface Si bonded to 3 Si, and to C of the species; its sort is unchecked against measurements", "r²SCAN": 0.12, "HSE06": 0.1, "PBEsol": 0.09}, {"member": "InMe3", "note": "2p3/2 of surface Si bonded to 3 Si, and to C of the species; its sort is unchecked against measurements", "r²SCAN": 0.03, "HSE06": 0.0, "PBEsol": 0.0}], "agreement": {"margin": 0.1, "all methods": {"on_each_member's_sign": {"agree": 0, "disagree": 0, "too_close_to_tell": 2}, "on_each_pair's_order": {"agree": 0, "disagree": 0, "too_close_to_tell": 1}}, "HSE06 against r²SCAN": {"on_each_member's_sign": {"agree": 0, "disagree": 0, "too_close_to_tell": 2}, "on_each_pair's_order": {"agree": 0, "disagree": 0, "too_close_to_tell": 1}, "mean_difference": -0.025, "mean_absolute_difference_as_percent_of_the_mean_size": null, "mean_absolute_difference_in_changes_between_members_as_percent_of_their_mean_size": null}, "PBEsol against r²SCAN": {"on_each_member's_sign": {"agree": 0, "disagree": 0, "too_close_to_tell": 2}, "on_each_pair's_order": {"agree": 0, "disagree": 0, "too_close_to_tell": 1}, "mean_difference": -0.03, "mean_absolute_difference_as_percent_of_the_mean_size": null, "mean_absolute_difference_in_changes_between_members_as_percent_of_their_mean_size": null}}}]}